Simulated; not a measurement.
{"formula": "RbLi3Ta4O12", "space_group": "Im-3", "property": "band gap", "method": {"name": "HSE06, without phonons or spin–orbit coupling, but for the values that name the coupling", "program": "dft"}, "notes": ["HSE06's band edges were sought on its k-mesh, at points where the ground state's bands lie at or near their edges, and where its own levels pointed to a narrower gap. So a place that symmetry doesn't fix is usually taken from those bands, and is only rough.", "The change that spin–orbit coupling makes to the gap is from HSE06 made self-consistent with it.", "Coordinates of k are in the reciprocal axes of the conventional cell."], "structure": {"cell": {"a": 7.659}, "sites": [["Rb", "2a", 0, 0, 0], ["Li", "6b", 0, 0.5, 0.5], ["Ta", "8c", 0.25, 0.25, 0.25], ["O", "24g", 0, 0.1977, 0.2993]], "relaxed_in": "r²SCAN", "starting_structure": "a calculated one from the Alexandria database"}, "values": {"band_gap_eV": 4.43, "gap_type": "indirect", "valence_top_at": "near k = (0.36, 0.01, 0.31)", "conduction_bottom_at": "H", "least_direct_gap_eV": 4.51, "least_direct_gap_at": "Γ", "band_gap_with_spin_orbit_eV": 4.33, "gap_type_with_spin_orbit": "direct, or nearly so", "least_direct_gap_with_spin_orbit_eV": 4.33}, "ground_state": {"method": "r²SCAN", "program": "dft", "energy_above_hull_meV_per_atom": 59, "band_gap_eV": 3.43, "band_gap_with_spin_orbit_eV": 3.34, "magnetic_order": "none"}, "notes_on_the_results": {"on_the_method": {"known_error": "In our tests on 35 oxides of early transition metals to which it gave over 4 eV, HSE06's gap was always wider than the measured one, mostly an edge of absorption, by 1.0 eV on average."}}, "run_times": {"this_property": ["HSE06 single point with band energies, 2 runs (20 atoms, 3×3×3 k-mesh): 15 s (bands at 2 k-points) and 31 s (bands at 5 k-points) on 16 vCPUs (Intel Xeon).", "HSE06+SOC single point with band energies (20 atoms, 3×3×3 k-mesh, bands at 2 k-points): 53 s on 16 vCPUs (AMD EPYC).", "Together these used 26 vCPU-minutes."]}}